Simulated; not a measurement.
{"formula": "Li3CuO3", "space_group": "P4_2/mnm", "property": "Seebeck coefficient against doping and temperature", "of": {"carriers": "holes"}, "method": {"name": "Boltzmann equation at a constant relaxation time, on HSE06's bands with spin–orbit coupling", "program": "The DFT code and BoltzTraP2 26.3.1", "known_error": "In our only tests with gaps over 1 eV in r²SCAN, on three oxides and TiCoSb, whose gaps reach 2.2 eV, it fell short of all 14 measured coefficients, typically by a third. Our tests had bands that were fitted to HSE06's levels at fewer k-points. Our checks add no k-points between the lines that a note describes, so a value can occasionally be off by several times what they show, above all where many bands cross near an edge, as in a supercell."}, "notes": ["Each mass is that of one parabolic band with as many holes and the same conductivity or Seebeck coefficient.", "The values without an axis are for grains of all orientations side by side.", "While one sign of carrier conducts, the coefficient depends on how the relaxation time changes with energy, and not on its length. The second set of values has scattering in proportion to the density of states, which in doped crystals missed measurements by more, nearly always falling short, and sometimes had the wrong sign.", "Doping only moves the Fermi level in the static crystal's bands, which is crude at 10²¹ per cm³. Phonon drag and polarons are left out, and whether the crystal can be so doped or so heated isn't calculated.", "The remaining notes are on the crystal's structure and ground state.", "In our tests on oxides and fluorides of Cu or Ag that is beyond divalent, the gap in r²SCAN was typically 45 to 65% narrower than HSE06's, which may itself be too wide."], "caution": "Some of these results are doubtful; see the notes after them.", "values": {"net_doping_per_cm3": [1e+18, 1e+19, 1e+20, 1e+21], "seebeck_coefficient_microvolt_per_K": {"300 K": [799, 600, 402, 207], "600 K": [857, 659, 460, 262], "900 K": [890, 692, 494, 295]}, "seebeck_coefficient_with_scattering_by_density_of_states_microvolt_per_K": {"300 K": [755, 556, 360, 176], "600 K": [829, 631, 433, 236], "900 K": [867, 669, 470, 273]}, "seebeck_coefficient_by_axis_microvolt_per_K": {"a": {"300 K": [796, 598, 400, 205], "600 K": [856, 658, 459, 261], "900 K": [891, 692, 494, 296]}, "c": {"300 K": [816, 617, 419, 222], "600 K": [864, 665, 467, 267], "900 K": [889, 690, 492, 292]}}, "conductivity_over_relaxation_time_1e18_per_ohm_m_s": {"300 K": [0.0055, 0.055, 0.55, 5.5], "600 K": [0.0047, 0.047, 0.47, 4.5], "900 K": [0.0038, 0.038, 0.38, 3.7]}, "conductivity_over_relaxation_time_by_axis_1e18_per_ohm_m_s": {"a": {"300 K": [0.0072, 0.072, 0.72, 7.1], "600 K": [0.006, 0.06, 0.6, 5.8], "900 K": [0.0049, 0.049, 0.49, 4.8]}, "c": {"300 K": [0.0022, 0.022, 0.22, 2.3], "600 K": [0.002, 0.02, 0.2, 2.0], "900 K": [0.0017, 0.017, 0.17, 1.7]}}, "fermi_level_below_the_valence_band_top_eV": {"300 K": [-0.17, -0.11, -0.05, 0.01], "600 K": [-0.4, -0.28, -0.17, -0.04], "900 K": [-0.65, -0.47, -0.3, -0.11]}, "conductivity_mass_in_electron_masses": {"300 K": [5.1, 5.1, 5.1, 5.1], "600 K": [6.0, 6.0, 6.0, 6.2], "900 K": [7.4, 7.4, 7.4, 7.6]}, "seebeck_mass_in_electron_masses": {"300 K": [11, 11, 11, 10], "600 K": [8.4, 8.3, 8.3, 8.1], "900 K": [7.2, 7.2, 7.2, 7.0]}, "highest_power_factor_over_relaxation_time_1e10_W_per_m_K2_s": {"300 K": 24, "600 K": 31, "900 K": 33}, "doping_at_that_power_factor_per_cm3": {"300 K": 1e+21, "600 K": 1e+21, "900 K": 1e+21}, "seebeck_coefficient_at_that_power_factor_microvolt_per_K": {"300 K": 207, "600 K": 262, "900 K": 295}, "gap_of_these_bands_eV": 2.93}, "structure": {"cell": {"a": 8.658, "c": 3.563}, "sites": [["Li", "4f", 0.167, 0.167, 0], ["Li", "8i", 0.1404, 0.603, 0], ["Cu", "4f", 0.3867, 0.3867, 0], ["O", "4g", 0.3985, 0.6015, 0], ["O", "8i", 0.1776, 0.3877, 0]], "relaxed_in": "r²SCAN", "starting_structure": "a calculated one from the Materials Project"}, "ground_state": {"method": "r²SCAN", "program": "dft", "energy_above_hull_meV_per_atom": 0, "magnetic_order": "none"}, "notes_on_the_results": {"notes": ["The holes are so heavy that they may hop rather than move in bands, which the calculation assumes.", "HSE06's levels were calculated at every k-point. A rough fit to them, from r²SCAN's bands, served only to choose the first of those k-points.", "The bands have a gap of 2.93 eV, against a gap of 1.59 eV in r²SCAN with spin–orbit coupling.", "Within 0.3 eV of their top, the valence bands have maxima at Γ (one valley, shared by 2 bands), at Γ (one valley, 0.02 eV lower), at A (one valley, shared by 2 bands, 0.16 eV lower), at Γ (one valley, 0.19 eV lower) and further off at other points. Valleys with a barrier of under 15 meV between them count as one. Where two bands cross, the interpolation can make the crossing look like a valley.", "The sums count the calculated bands' states within 1.2 eV of the band edges, with BoltzTraP2's limit on the Fermi function's argument (fd._FD_XMAX) set to 60. For the second set, our script finds the mean squared velocity at each energy in bins of 0.005 meV, on up to eight randomly shifted k-meshes.", "BoltzTraP2 interpolated the bands from 315 k-points that symmetry leaves distinct, and misses further points near the edges by about 1 meV. The crystal's lattice planes lie up to 8.7 Å apart, so each k-point near a band edge was put on a line of 12 across the zone, at right angles to those planes. As a check, the sums were repeated with lines of half as many, with other random shifts. That changes the given tables of Seebeck coefficients and conductivities by 4% or less, with a coefficient's size taken as at least 86 μV/K and at most 500.", "The highest power factor is sought among the dopings of 10¹⁷ to 10²¹ per cm³ that give the coefficient the carriers' own sign, and leave the Fermi level within 0.5 eV of the gap. At 300, 600 and 900 K it is still rising at one of those limits."]}, "run_times": {"this_property": ["r²SCAN+SOC single point with band energies, 5 runs (28 atoms, 32 k-points): from 13 s (bands at 6 k-points) to 55 s (bands at 78 k-points) on 16 vCPUs, summing to 2.0 min.", "Gaussian-process model of a hybrid's correction to the bands, 5 runs: 1 to 3 s each on 4 vCPUs (AMD EPYC), summing to 9 s.", "HSE06+SOC single point with band energies, 5 runs (28 atoms, 12 k-points, light settings): from 99 s to 5.2 min (both of those: bands at 12 k-points) on 16 vCPUs, summing to 17 min.", "HSE06+SOC single point with band energies, 7 runs (28 atoms, 12 k-points, light settings): from 2.9 min (bands at 10 k-points) to 26 min (bands at 61 k-points) on 16 vCPUs (Intel Xeon), summing to 1.8 h.", "BoltzTraP2, band interpolation and Boltzmann transport, 2 runs (28 atoms, 21 bands): 15 s (159 irreducible k-points) and 17 s (315 irreducible k-points) on 4 vCPUs (Intel Xeon).", "BoltzTraP2, band interpolation and search for valleys (28 atoms, 21 bands, 100 irreducible k-points): 2 s on 4 vCPUs (Intel Xeon).", "Together these used 33 vCPU-hours."]}}